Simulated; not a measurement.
{"series": "B between two crystals of Ir(111)", "what_changes": "its amount", "about": "These values are gathered from the members' own records, and the series may have further members that aren't given here. A pair of members is compared in the methods that have both. The methods disagree on it if two put it in opposite orders, each by more than any stated margin, and it's otherwise too close to tell if one is within that margin. Signs are counted likewise. A percentage is null where the mean size is within the margin. Agreement between methods doesn't show that they're right.", "quantities": [{"quantity": "the specific resistance at 300 K, in fΩ m²", "methods_and_checks": ["Landauer transmission at zero bias between perfect leads, by plane-wave DFT, with every method on one structure. The value is 1/G − (1/G₁ + 1/G₂)/2, where G₁ and G₂ are the ballistic conductances of the two leads alone. A join with foreign atoms is in the lowest form that was found with the conductors' faces free to rearrange, and not as a process would leave it. Leads of one conductor are aligned or twinned, so their clean join has no ordinary grain boundary and little or no resistance, whereas two conductors' has its own. Its values can differ twofold between nearly tied forms, or between repeats. This method missed its lab check. On sharp joins of 27 pairs of elemental metals, the main method differed from the resistances measured in cold, mostly sputtered multilayers by a factor of 1.8 on average, with 16 too high, and several off by over threefold. A magnet counted by a quarter of the sum of its two spins' resistances. Without the 4 pairs that mix most in those samples the mean factor was 1.6. Where two pairs' measurements differ by over 75%, it ordered them rightly 83% of the time. Through a layer of h-BN it was many orders of magnitude under the one measurement, whose transferred sheet may not have been in clean contact. We found no usable measurement for a conducting liner, a residue or a compound's join."], "members": [{"member": "about 3 B atoms per nm²", "note": "It has 3.5 per nm². From the bottom up, the repeat's layers of atoms around the B are 9 Ir / 9 Ir / 8 Ir + 2 B (over 0.9 Å) / 9 Ir / 9 Ir, with 2.2, 2.2, 2.2 and 2.2 Å between their mean heights. Those foreign atoms have 1 bond to each other. The plane there that the fewest bonds between the leads' atoms cross has 89% as many as in the lower crystal, counting a bond as fading from 2.8 to 3.13 Å. Other forms, in r²SCAN: 0.162 (0.14 J/m² higher) and 0.151 (0.15 J/m² higher).", "r²SCAN": 0.144, "PBEsol": 0.14, "LAK": 0.148, "PBEsol+SOC": 0.161}, {"member": "about 7.5 B atoms per nm²", "note": "It has 6.9 per nm². From the bottom up, the repeat's layers of atoms around the B are 9 Ir / 9 Ir / 4 B / 9 Ir / 9 Ir, with 2.2, 1.4, 1.4 and 2.2 Å between their mean heights. The plane there that the fewest bonds between the leads' atoms cross has 33% as many as in the lower crystal, counting a bond as fading from 2.8 to 3.13 Å. Other forms, in r²SCAN: 0.716 (0.04 J/m² higher) and 0.739 (0.05 J/m² higher).", "r²SCAN": 0.766, "PBEsol": 0.699, "LAK": 0.843, "PBEsol+SOC": 0.736}, {"member": "about 12 B atoms per nm²", "note": "It has 12.1 per nm². From the bottom up, the repeat's layers of atoms around the B are 9 Ir / 9 Ir / 7 B / 9 Ir / 9 Ir, with 2.3, 1.5, 1.5 and 2.3 Å between their mean heights. The plane there that the fewest bonds between the leads' atoms cross has 22% as many as in the lower crystal, counting a bond as fading from 2.8 to 3.13 Å. Other forms, in r²SCAN: 0.98 (0.01 J/m² higher) and 0.855 (0.04 J/m² higher).", "r²SCAN": 0.969, "PBEsol": 0.853, "LAK": 1.07, "PBEsol+SOC": 0.898}], "agreement": {"margin": 0.02, "all methods": {"on_each_member's_sign": {"agree": 3, "disagree": 0}, "on_each_pair's_order": {"agree": 3, "disagree": 0}}, "PBEsol against r²SCAN": {"on_each_member's_sign": {"agree": 3, "disagree": 0}, "on_each_pair's_order": {"agree": 3, "disagree": 0}, "mean_difference": -0.0623, "mean_absolute_difference_as_percent_of_the_mean_size": 10.0, "mean_absolute_difference_in_changes_between_members_as_percent_of_their_mean_size": 13.6}, "LAK against r²SCAN": {"on_each_member's_sign": {"agree": 3, "disagree": 0}, "on_each_pair's_order": {"agree": 3, "disagree": 0}, "mean_difference": 0.0607, "mean_absolute_difference_as_percent_of_the_mean_size": 9.7, "mean_absolute_difference_in_changes_between_members_as_percent_of_their_mean_size": 11.8}, "PBEsol+SOC against r²SCAN": {"on_each_member's_sign": {"agree": 3, "disagree": 0}, "on_each_pair's_order": {"agree": 3, "disagree": 0}, "mean_difference": -0.028, "mean_absolute_difference_as_percent_of_the_mean_size": 6.3, "mean_absolute_difference_in_changes_between_members_as_percent_of_their_mean_size": 10.7}}}, {"quantity": "the least work of separation that was found, with the foreign atoms free to take either face, in J/m²", "methods_and_checks": ["Plane-wave DFT, at 0 K, with the other methods as single points. A join with foreign atoms is in the lowest form that was found with the conductors' faces free to rearrange, and not as a process would leave it. Leads of one conductor are aligned or twinned, so their clean join has no ordinary grain boundary and little or no resistance, whereas two conductors' has its own. Its values can differ twofold between nearly tied forms, or between repeats. The work of separation is the least that was found for a cut at the join, with the foreign atoms free to take any place on either face, so a fast crack may need more. The leads' atoms only relax after each such move, though that can rebuild a face. None comes from or goes to the bulk on parting, so the faces keep any vacancies of the join. Works of adhesion missed our lab check, on 12 similar pairs, nearly all with Cu. Clean cells at 0 K differed from the measurements, most of which were made hot, by 99% of their size on average (10 too high)."], "members": [{"member": "about 3 B atoms per nm²", "note": "It has 3.5 per nm². From the bottom up, the repeat's layers of atoms around the B are 9 Ir / 9 Ir / 8 Ir + 2 B (over 0.9 Å) / 9 Ir / 9 Ir, with 2.2, 2.2, 2.2 and 2.2 Å between their mean heights. Those foreign atoms have 1 bond to each other. The plane there that the fewest bonds between the leads' atoms cross has 89% as many as in the lower crystal, counting a bond as fading from 2.8 to 3.13 Å.", "r²SCAN": 4.76, "PBEsol": 5.12, "RPBE": 3.94}, {"member": "about 7.5 B atoms per nm²", "note": "It has 6.9 per nm². From the bottom up, the repeat's layers of atoms around the B are 9 Ir / 9 Ir / 4 B / 9 Ir / 9 Ir, with 2.2, 1.4, 1.4 and 2.2 Å between their mean heights. The plane there that the fewest bonds between the leads' atoms cross has 33% as many as in the lower crystal, counting a bond as fading from 2.8 to 3.13 Å.", "r²SCAN": 4.71, "PBEsol": 5.0, "RPBE": 3.92}, {"member": "about 12 B atoms per nm²", "note": "It has 12.1 per nm². From the bottom up, the repeat's layers of atoms around the B are 9 Ir / 9 Ir / 7 B / 9 Ir / 9 Ir, with 2.3, 1.5, 1.5 and 2.3 Å between their mean heights. The plane there that the fewest bonds between the leads' atoms cross has 22% as many as in the lower crystal, counting a bond as fading from 2.8 to 3.13 Å.", "r²SCAN": 4.54, "PBEsol": 4.89, "RPBE": 3.72}], "agreement": {"margin": 0.05, "all methods": {"on_each_member's_sign": {"agree": 3, "disagree": 0}, "on_each_pair's_order": {"agree": 2, "disagree": 0, "too_close_to_tell": 1}}, "PBEsol against r²SCAN": {"on_each_member's_sign": {"agree": 3, "disagree": 0}, "on_each_pair's_order": {"agree": 2, "disagree": 0, "too_close_to_tell": 1}, "mean_difference": 0.333, "mean_absolute_difference_as_percent_of_the_mean_size": 7.1, "mean_absolute_difference_in_changes_between_members_as_percent_of_their_mean_size": 31.8}, "RPBE against r²SCAN": {"on_each_member's_sign": {"agree": 3, "disagree": 0}, "on_each_pair's_order": {"agree": 2, "disagree": 0, "too_close_to_tell": 1}, "mean_difference": -0.81, "mean_absolute_difference_as_percent_of_the_mean_size": 17.3, "mean_absolute_difference_in_changes_between_members_as_percent_of_their_mean_size": 13.6}}}]}